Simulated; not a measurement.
{"fragment": "CH3CHCHCH2", "formula": "C4H7", "face": "Ir(211)", "about": "Part of a network of reactions for the thermal atomic layer deposition of Ir on itself. The slab was cut from the crystal at rev-vdW-DF2's lattice (a = 3.859 Å), and is 8.5 Å thick, with its lowest 50% of atoms held. It has (111) terraces three atoms wide, between (100) steps. In rev-vdW-DF2's tests of this slab with Cl, CO and an adatom, a finer k-mesh than the energies' moved an energy of adsorption by up to 0.008 eV (0.4%), a wider cell (where the site was the same) by 0.009 eV (0.5%), and more held layers by 0.02 eV (1.2%), where the percentages are of those energies' mean size.", "method": "Plane-wave PAW DFT. rev-vdW-DF2 made the structures and vibrations, from starts that learned potentials proposed, and r²SCAN+rVV10, optB88-vdW and RPBE are single points on those structures. optB88-vdW is close kin to rev-vdW-DF2, so their agreement shows little, and RPBE has no dispersion, so it binds large fragments too weakly. A star marks what is adsorbed. Each fragment is alone in its cell on a clean face, where a film that grows is crowded and rough. Energies are electronic, with no zero-point energy unless they say so. The slab is Ir72, with its lowest 36 atoms held, in a cell of 1.09 nm² by 25 Å, with a dipole correction. Its k-mesh is 2×2 shifted for structures and 3×3 shifted for energies, which are extrapolated from a Gaussian smearing of 0.2 eV. Each energy had a search for lower electronic states. rev-vdW-DF2's also tested for a magnet, and the other methods have spin only where it found one. Free molecules and solids were relaxed in rev-vdW-DF2 too, in cells and meshes of their own, and each method has one cutoff for them and the slab. Atoms count as bonded within 1.22 times the sum of their covalent radii plus 0.1 Å, and hollows of different stacking aren't told apart. Wavenumbers are with the slab held still, so by the reduced mass the stretch of a bond to one of its atoms is too low, by up to about half where that atom is much the lighter.", "search": "The learned potential PET-MAD relaxed 112 starts, which were made by docking it at random sites. It then tried 64 changes to the lowest. Another learned potential relaxed 144 more starts. DFT relaxed 5 of the proposed structures.", "known_errors": ["Against 9 binding energies of H, O and small molecules on Ru, Rh and Ir, derived from measurements, the mean absolute error was 0.33 eV (29% of the mean size) in rev-vdW-DF2, 0.49 (43%) in r²SCAN+rVV10, 0.33 (29%) in optB88-vdW and 0.29 (25%) in RPBE. In rev-vdW-DF2, all of them were too strong. RPBE's error is mostly that of NH₃ and two alkanes, which it binds too weakly or not at all. In rev-vdW-DF2, 7 differences between them of over 0.2 eV (0.61 on average) were 25% off, and 100% had the right sign. So rev-vdW-DF2 missed our pass mark (0.2 eV and 25%, with differences under 50% off and 85% right in sign). Trends between faces are barely tested. No measured case had a halogen, a precursor or a large ligand, or was on Mo or a compound.", "A random 75 early fragments were searched again, about three times as hard and from another seed. In rev-vdW-DF2 that found a state over 0.1 eV lower (3% of a mean formation energy) in 6 of them, by at most 0.8 eV. The larger ones among them had had about 50 to 65 starts on PET-MAD, where later ones have 112."], "first_starts_that_became_something_else_on_PET-MAD": {"CH3CCHCH2* + H*": 2, "CH3CHCCH2* + H*": 2}, "formation_energy_eV": {"reaction": "4 CH4(g) → CH3CHCHCH2* + 4.5 H2(g)", "rev-vdW-DF2": 1.26, "r²SCAN+rVV10": 1.35, "optB88-vdW": 1.29, "RPBE": 2.66, "range": "1.40 eV, 85% of their mean size (0.09 eV without RPBE)", "signs": "agree"}, "in_rev-vdW-DF2": {"bonded": "C to 1 Ir (×3)", "bonds_to_the_slab_Å": {"C1–Ir(s)": [2.1], "C4–Ir(s)": [2.42], "C6–Ir(s)": [2.12]}, "own_bonds_Å": {"C1–C4": 1.45, "C4–C6": 1.45, "C6–C8": 1.51}, "bader_charge_e": -0.05, "bader_charges_e": {"C1": -0.12, "C4": -0.1, "C6": -0.08, "C8": 0.03}, "work_function_eV": {"clean": 5.53, "with_it": 4.73}, "d_band_centre_of_the_bonded_atoms_when_clean_eV": -1.9, "largest_move_of_a_slab_atom_Å": 0.07, "wavenumbers_cm-1": "55 70 96 189 231 288 295 444 472 528 717 837 882 926 958 977 1013 1064 1142 1182 1273 1348 1387 1415 1418 1431 2888 2938 2977 2984 3007 3045 3066", "poses_and_their_eV_above_it_on_the_structures_mesh": [["C to 1 Ir (×3)", 0.0], ["C to 1 Ir (×3)", 0.02], ["C to 1 Ir (×2); C to 2 Ir", 0.03]], "structure_Å": "C1 0.00 0.00 1.96; H2 0.70 0.85 1.90; H3 0.35 -0.81 2.60; C4 -1.41 0.33 2.08; H5 -2.06 -0.42 2.54; C6 -1.95 1.67 1.97; H7 -1.19 2.46 1.82; C8 -3.08 2.08 2.89; H9 -2.69 2.33 3.90; H10 -3.83 1.28 3.00; H11 -3.59 2.98 2.51; Ir(s) -0.42 -0.77 0.05; Ir(s) -2.57 1.01 0.06"}, "run_times": ["a search for a fragment's poses with the learned potential PET-MAD (83 atoms): 804 s on 16 vCPUs (Intel Xeon).", "relaxations with a learned potential, and not DFT (83 atoms): 22 s on one shared H100.", "rev-vdW-DF2 relaxation of a slab, 6 runs (72 to 83 atoms): 37 to 436 s each on 16 vCPUs (AMD EPYC, Intel Xeon).", "rev-vdW-DF2 single point on a slab, with a search for lower electronic states, 3 runs (72 to 83 atoms): 23 to 332 s each on 16 vCPUs (AMD EPYC).", "r²SCAN+rVV10 single point on a slab, with a search for lower electronic states, 2 runs (72 to 83 atoms): 120 to 610 s each on 16 vCPUs (AMD EPYC, Intel Xeon).", "optB88-vdW single point on a slab, with a search for lower electronic states, 2 runs (72 to 83 atoms): 48 to 112 s each on 16 vCPUs (AMD EPYC, Intel Xeon).", "RPBE single point on a slab, with a search for lower electronic states, 2 runs (72 to 83 atoms): 37 to 75 s each on 16 vCPUs (AMD EPYC).", "rev-vdW-DF2 force constants of an adsorbate by finite differences in the DFT code, 2 runs (83 atoms): 484 to 638 s each on 16 vCPUs (AMD EPYC)."]}